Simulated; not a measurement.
{"formula": "La4GePSe2", "space_group": "P2/m", "property": "Bader charges", "method": {"name": "r²SCAN+rVV10, with Bader's analysis of the density", "program": "our DFT code", "known_error": "In our tests on over 100 crystals, our DFT code's and VASP's mean charges of an element differed by 0.01 e in the median, and by about 0.3 e at most, in perchlorates, where our DFT code's match a calculation with all the electrons."}, "notes": ["A Bader charge is not an oxidation state: in a salt it's usually smaller, and in an alloy it also counts how the atoms share the space.", "Our own script averages the atoms' charges, and gives any maximum of the density on a bond between two like atoms of a non-metal or metalloid to those atoms.", "Electrons between the atoms, as in an electride, count as an atom's unless the density has a maximum there."], "structure": {"cell": {"a": 7.492, "b": 4.331, "c": 7.529, "beta": 109.44}, "sites": [["La", "2m", 0.2558, 0, 0.7641], ["La", "2n", 0.2478, 0.5, 0.239], ["Ge", "1a", 0, 0, 0], ["P", "1e", 0.5, 0.5, 0], ["Se", "1f", 0, 0.5, 0.5], ["Se", "1g", 0.5, 0, 0.5]], "relaxed_in": "r²SCAN+rVV10", "starting_structure": "a calculated one from the Alexandria database"}, "values": {"mean_charges_e": {"La": 1.62, "Ge": -1.86, "P": -1.82, "Se": -1.4}, "mean_basin_volumes_Å3": {"La": 23.3, "Ge": 35.5, "P": 33.1, "Se": 34.3}}, "ground_state": {"method": "r²SCAN+rVV10", "program": "our DFT code", "energy_above_hull_meV_per_atom": 0, "magnetic_order": "none"}, "run_times": {"this_property": ["Our DFT code, r²SCAN+rVV10 single point with Bader charges (8 atoms, 384 k-points): 21 s on 16 vCPUs (AMD EPYC)."]}}